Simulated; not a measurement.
{"formula": "Na2ZnSn2S6", "space_group": "Fdd2", "property": "the gap, split-off energies, and Rashba and valley splittings of an insulator", "method": {"name": "a study of the band edges with spin–orbit coupling, starting from the crystal as relaxed in r²SCAN+rVV10", "program": "dft", "settings": {"functional": "r2SCAN"}, "run_in": "r²SCAN with spin–orbit coupling", "as_run": ["The DFT code calculated the crystal again in r²SCAN with spin–orbit coupling, self-consistently and with no atom moved."], "in_general": "The DFT code finds the band edges self-consistently with spin–orbit coupling, on the ground state's structure. A Rashba or other linear coefficient is half the slope at which the spins' branches part, from where time reversal joins them. In r²SCAN, split-off energies lie typically 5% under the measurements in Carrier and Wei (arXiv:cond-mat/0403409). One giant Rashba splitting matches Sakano's photoemission (arXiv:1205.3005). The gaps are too narrow. The DFT code gives the levels and spins. Our own scripts take their differences and slopes, and take the crystal field out of a split-off energy by Hopfield's model."}, "notes": ["The DFT code calculated the crystal again in r²SCAN with spin–orbit coupling, self-consistently and with no atom moved."], "caution": "Some of these results are doubtful; see the notes after them.", "structure": {"cell": {"a": 13.008, "b": 23.448, "c": 7.241}, "sites": [["Na", "16b", 0.0785, 0.2005, 0], ["Zn", "8a", 0, 0, 0.2376], ["Sn", "16b", 0.1225, 0.1111, 0.5143], ["S", "16b", 0.0372, 0.4208, 0.5545], ["S", "16b", 0.0547, 0.3629, 0.0762], ["S", "16b", 0.1044, 0.2648, 0.6724]], "relaxed_in": "r²SCAN+rVV10", "starting_structure": "a measured one from the Crystallography Open Database"}, "values": {"band_gap_with_spin–orbit_coupling_in_r²SCAN_in_eV": 2.21, "split-off_energy_of_the_valence_edge_in_r²SCAN_in_eV": null, "spin_splitting_at_the_valence_edge_in_r²SCAN_in_meV": 2, "linear_coefficient_of_the_valence_edge's_spin_splitting_in_r²SCAN_in_eV_Å": 0.08, "share_of_Rashba's_pattern_in_the_valence_edge's_spins_in_r²SCAN_in_%": 25, "share_of_the_valence_edge's_spins_on_one_axis_in_r²SCAN_in_%": 93, "overall_share_of_the_valence_edge's_spins_on_one_axis_in_r²SCAN_in_%": 92, "split-off_energy_of_the_conduction_edge_in_r²SCAN_in_eV": null, "spin_splitting_at_the_conduction_edge_in_r²SCAN_in_meV": 0, "linear_coefficient_of_the_conduction_edge's_spin_splitting_in_r²SCAN_in_eV_Å": 0.02, "share_of_Rashba's_pattern_in_the_conduction_edge's_spins_in_r²SCAN_in_%": 0, "share_of_the_conduction_edge's_spins_on_one_axis_in_r²SCAN_in_%": null, "overall_share_of_the_conduction_edge's_spins_on_one_axis_in_r²SCAN_in_%": null, "valley_splitting_of_the_valence_edge_in_r²SCAN_in_meV": 0}, "notes_on_the_results": {"notes": ["Band gap with the coupling: 2.21 eV, direct, at Γ, against 2.21 eV without it.", "Without the coupling, the valence edge at Γ has three levels within 79 meV. With it, the second pair of levels there lies 64 meV lower than the first, and the third 104 meV lower. The closest fit to one threefold level has a split-off energy of 50 meV. That doesn't count as a value, since without the coupling another level lies only 91 meV beyond them, and may be among those pairs.", "Without the coupling, the conduction edge isn't a threefold level that lies clear of the other bands, so it gets no split-off energy.", "Spins at the valence edge: the band's two branches lie 1.7 meV apart. The edge lies 0.045 Å⁻¹ from Γ, where time reversal makes them meet, and under 1 meV higher than the band there. Near Γ they part by 2αk, with a linear coefficient α of 0.08 eV Å along [1 0 0] and next to nothing across it. The edge was found in a direction in which α is under 0.05 eV Å. The spins keep mostly to one axis, along [0 1 0]. Their component along it makes up 93% of their squared length, with each direction of k weighted by its splitting squared. Rashba's pattern makes up 25% of the spins' squared length, with the same weights.", "Spins at the conduction edge: the band's two branches lie within 1 meV of each other. Near Γ they have no splitting that is linear in k, or one with a coefficient under 0.05 eV Å. The fit gives about 0.024, which is too small for this tool to resolve."]}, "run_times": {"this_calculation": ["r²SCAN single point (22 atoms, 20 k-points): 13 s on 4 vCPUs (AMD EPYC).", "r²SCAN single point (22 atoms, 75 k-points): 10 s on 16 vCPUs (AMD EPYC).", "r²SCAN single point with band energies (22 atoms, 20 k-points, bands at 27 k-points): 9 s on 16 vCPUs (AMD EPYC).", "r²SCAN single point with band energies, 2 runs (22 atoms, 20 k-points): 16 s (bands at 7 k-points) and 18 s (bands at 8 k-points) on 4 vCPUs (AMD EPYC).", "r²SCAN+SOC single point with band energies (22 atoms, 20 k-points, with a search for the band edges over many further k-points): 93 s on 16 vCPUs (AMD EPYC).", "Together these used 33 vCPU-minutes."]}}